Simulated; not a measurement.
{"fragment": "Mo(cyclo[CCHCHCHCH])", "formula": "MoC5H4", "face": "β-Mo₂N(001)", "about": "Part of a network of reactions for the thermal atomic layer deposition of Mo2N on itself. The slab was cut from the crystal at rev-vdW-DF2's lattice (a = 4.244, c = 7.987 Å), and is 10.3 Å thick, with its lowest 67% of atoms held and Mo and N outermost. In rev-vdW-DF2 it had the lowest surface energy of 12 endings with the film's own formula, of 8 low-index faces that aren't polar, each in its smallest cell. In rev-vdW-DF2's tests of this slab with Cl, CO and an adatom, a finer k-mesh than the energies' moved an energy of adsorption by up to 0.03 eV (1.3%), a wider cell (where the site was the same) by 0.01 eV (0.4%), and more held layers by 0.01 eV (0.6%), where the percentages are of those energies' mean size. In rev-vdW-DF2 3.5% of the bulk crystal's phonon modes are imaginary, down to 125i cm⁻¹, so it may distort, though this slab didn't. By that functional's static energies this ending would take up more N wherever the film is stable, so a lone fragment here binds to a face that would probably be partly covered. Vibrations are taken on a rigid slab, so by the reduced mass the stretch of a bond to one of its N, other than H's, can be a quarter or more too low. The film is taken to be this form of the crystal, though it may grow in another, or be amorphous.", "method": "Plane-wave PAW DFT. rev-vdW-DF2 made the structures and vibrations, from starts that learned potentials proposed, and r²SCAN+rVV10, optB88-vdW and RPBE are single points on those structures. optB88-vdW is close kin to rev-vdW-DF2, so their agreement shows little, and RPBE has no dispersion, so it binds large fragments too weakly. A star marks what is adsorbed. Each fragment is alone in its cell on a clean face, where a film that grows is crowded and rough. Energies are electronic, with no zero-point energy unless they say so. The slab is Mo72N36, with its lowest 72 atoms held, in a cell of 1.08 nm² by 27.5 Å, with a dipole correction. Its k-mesh is 2×2 shifted for structures and 3×3 shifted for energies, which are extrapolated from a Gaussian smearing of 0.2 eV. Each energy had a search for lower electronic states. rev-vdW-DF2's also tested for a magnet, and the other methods have spin only where it found one. Free molecules and solids were relaxed in rev-vdW-DF2 too, in cells and meshes of their own, and each method has one cutoff for them and the slab. Atoms count as bonded within 1.22 times the sum of their covalent radii plus 0.1 Å, and hollows of different stacking aren't told apart. Wavenumbers are with the slab held still, so by the reduced mass the stretch of a bond to one of its atoms is too low, by up to about half where that atom is much the lighter.", "search": "The learned potential PET-MAD relaxed 112 starts, which were made by docking it at random sites. It then tried 96 changes to the lowest. Another learned potential relaxed 144 more starts. DFT relaxed 4 of the proposed structures.", "known_errors": ["Against 9 binding energies of H, O and small molecules on Ru, Rh and Ir, derived from measurements, the mean absolute error was 0.33 eV (29% of the mean size) in rev-vdW-DF2, 0.49 (43%) in r²SCAN+rVV10, 0.33 (29%) in optB88-vdW and 0.29 (25%) in RPBE. In rev-vdW-DF2, all of them were too strong. RPBE's error is mostly that of NH₃ and two alkanes, which it binds too weakly or not at all. In rev-vdW-DF2, 7 differences between them of over 0.2 eV (0.61 on average) were 25% off, and 100% had the right sign. So rev-vdW-DF2 missed our pass mark (0.2 eV and 25%, with differences under 50% off and 85% right in sign). Trends between faces are barely tested. No measured case had a halogen, a precursor or a large ligand, or was on Mo or a compound.", "In all 26 whole reactions that were checked against tabulated enthalpies (of metal halides, carbonyls and RuO₄), all four methods put the way from the gaseous precursor to the film too far uphill, by a mean 1.6 to 1.9 eV a molecule (47% to 57% of the mean size). Their spread doesn't show this error, and how it's shared among the steps is unknown.", "A random 75 early fragments were searched again, about three times as hard and from another seed. In rev-vdW-DF2 that found a state over 0.1 eV lower (3% of a mean formation energy) in 6 of them, by at most 0.8 eV. The larger ones among them had had about 50 to 65 starts on PET-MAD, where later ones have 112."], "first_starts_that_became_something_else_on_PET-MAD": {"Mo(cyclo[CCHCCHCH])* + H*": 1}, "formation_energy_eV": {"reaction": "Mo(solid) + 5 CH4(g) → Mo(cyclo[CCHCHCHCH])* + 8 H2(g)", "rev-vdW-DF2": 5.57, "r²SCAN+rVV10": 6.23, "optB88-vdW": 5.55, "RPBE": 7.13, "range": "1.58 eV, 26% of their mean size (0.68 eV without RPBE)", "signs": "agree"}, "in_rev-vdW-DF2": {"bonded": "Mo to 5 Mo; C to 1 Mo", "bonds_to_the_slab_Å": {"Mo1–Mo(s)": [2.55, 2.63, 2.63, 2.84, 3.43], "C2–Mo(s)": [2.15]}, "own_bonds_Å": {"Mo1–C2": 2.2, "Mo1–C3": 2.29, "C2–C3": 1.46, "Mo1–C5": 2.4, "C3–C5": 1.43, "Mo1–C7": 2.4, "C5–C7": 1.42, "Mo1–C9": 2.29, "C2–C9": 1.46, "C7–C9": 1.43}, "bader_charge_e": -0.27, "bader_charges_e": {"Mo1": 0.52, "C2": -0.4, "C3": -0.16, "C5": -0.13, "C7": -0.13, "C9": -0.16}, "work_function_eV": {"clean": 4.15, "with_it": 4.0}, "d_band_centre_of_the_bonded_atoms_when_clean_eV": -0.33, "largest_move_of_a_slab_atom_Å": 0.12, "wavenumbers_cm-1": "86 101 124 149 185 231 296 359 416 571 645 778 780 804 820 828 868 988 1012 1042 1087 1136 1252 1300 1368 1397 3119 3126 3134 3141", "poses_and_their_eV_above_it_on_the_structures_mesh": [["Mo to 5 Mo; C to 1 Mo", 0.0], ["Mo to 2 Mo and 1 N; C to 1 Mo", 0.22], ["Mo to 5 Mo; C to 1 Mo", 0.26]], "structure_Å": "Mo1 0.00 0.00 1.36; C2 -1.50 -1.51 1.91; C3 -1.92 -0.29 2.59; H4 -2.83 0.27 2.40; C5 -0.94 0.06 3.57; H6 -0.95 0.95 4.20; C7 0.07 -0.94 3.57; H8 0.95 -0.94 4.20; C9 -0.28 -1.92 2.59; H10 0.28 -2.83 2.40; Mo(s) -0.13 -0.14 -2.06; Mo(s) -1.66 -1.66 -0.22; Mo(s) 1.39 1.37 -0.27; Mo(s) -1.62 1.31 -0.23; Mo(s) 1.31 -1.63 -0.23"}, "run_times": ["a search for a fragment's poses with the learned potential PET-MAD (118 atoms): 953 s on 16 vCPUs (AMD EPYC).", "relaxations with a learned potential, and not DFT (118 atoms): 26 s on one shared H100.", "rev-vdW-DF2 relaxation of a slab, 5 runs (108 to 118 atoms): 56 to 295 s each on 16 vCPUs (AMD EPYC, Intel Xeon).", "rev-vdW-DF2 single point on a slab, with a search for lower electronic states, 3 runs (108 to 118 atoms): 31 to 1,487 s each on 16 vCPUs (AMD EPYC, Intel Xeon).", "r²SCAN+rVV10 single point on a slab, with a search for lower electronic states, 2 runs (108 to 118 atoms): 227 to 328 s each on 16 vCPUs (AMD EPYC, Intel Xeon).", "optB88-vdW single point on a slab, with a search for lower electronic states, 2 runs (108 to 118 atoms): 95 to 96 s each on 16 vCPUs (AMD EPYC, Intel Xeon).", "RPBE single point on a slab, with a search for lower electronic states, 2 runs (108 to 118 atoms): 92 to 122 s each on 16 vCPUs (AMD EPYC, Intel Xeon).", "rev-vdW-DF2 force constants of an adsorbate by finite differences in the DFT code, 2 runs (118 atoms): 2,133 to 2,865 s each on 16 vCPUs (Intel Xeon)."]}